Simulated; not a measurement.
{"material": "amorphous Lu₀.₅Sr₀.₅O₀.₉₁N₀.₂₃ on 4H-SiC", "family": "amorphous insulators on GaN and silicon carbide", "design": {"channel": "4H-SiC", "host": "Lu", "guest": "Sr", "share": 0.5, "nitrogen": 0.2}, "what": "one periodic stack of amorphous Lu₀.₅Sr₀.₅O₀.₉₁N₀.₂₃ and 4H-SiC(0001), with two interfaces", "formula": "Lu22Sr22C120H24N12O49Si120", "method": "Quenched from the melt with the learned potential PET-MAD, and partly relaxed in r²SCAN with the channel's inner planes held. The barriers use this stack's line-up, HSE06 edges for the channel, and dielectric-dependent PBE0 edges for the vibrating glass. The channel is two mirrored halves, whose backs are capped with hydrogen and face each other across a gap.", "check_against_measurements": {"summary": "Barriers for holes were compared with 18 photoemission values from three groups, mostly of simple oxides on GaN. A change of insulator within one group's values was 0.63 eV off, against 1.03 eV for predicting no change, but among the metal oxides alone it was hardly better than predicting no change. Barriers for electrons failed the same check (1.6 eV off, no better than no change), and oxynitrides, the interface's own dipole and the other properties are unchecked.", "properties": {"barrier for holes": {"bar": "missed, with an error in a change of 0.63 eV, where 0.5 was allowed and predicting no change gives 1.03", "least_change_taken_as_resolved": "0.65 eV"}}, "failed": {"barrier for electrons": "an error in a change of 1.63 eV, against a bar of 0.50 and 1.60 for predicting no change"}}, "known_limit": "Against 12 measured cases on GaN and SiC, ten of this method's conduction edges were within about 0.8 eV, as often high as low. MgO's was about 3 eV too low, and that of an oxide of Al and Ti 1.5 eV too high. So a change in the barrier for electrons between insulators was no better than predicting none.", "caveats": ["By our own rule, a cell is partly crystallised if its cations' strongest Bragg peak is over half a perfect crystal's. Glassy ones have 0.15 to 0.4 of it, and some lie between.", "The hybrid's gaps of these glasses can miss those of real films by about 2 eV either way. Silica's is 9.9 eV against a measured 8.9 (Afanas'ev and Stesmans, 2000), and MgO's barriers on GaN are 2.3 eV for holes and 0.1 for electrons, against a measured 1.2 and 2.8 (Supardan and colleagues, 2019)."], "quench_ps": 13.8, "partly_crystallised": false, "strongest_bragg_peak_of_the_cations": 0.284, "barriers_ev": {"electrons": 0.16, "holes": -0.291}, "r2scan_gap_at_one_k_point_ev": 0.594, "largest_force_left_ev_angstrom": 0.137, "structure_from_learned_potential": {"lattice_angstrom": [[9.228, 5.328, 0.0], [-9.228, 5.328, 0.0], [0.0, 0.0, 48.552]], "sites_fractional": [["Si", 0.0038, 0.5085, 0.5658], ["Si", 0.1631, 0.8351, 0.5656], ["Si", 0.0003, 0.0087, 0.5653], ["Si", 0.1723, 0.3367, 0.5584], ["Si", 0.3266, 0.6533, 0.5689], ["Si", 0.3401, 0.1758, 0.5641], ["Si", 0.5051, 0.5025, 0.5637], ["Si", 0.672, 0.8404, 0.566], ["Si", 0.4864, 0.9877, 0.568], ["Si", 0.6654, 0.3315, 0.5643], ["Si", 0.8325, 0.6665, 0.5532], ["Si", 0.8364, 0.1713, 0.5694], ["C", 0.1688, 0.6704, 0.5527], ["C", 0.3293, 0.0019, 0.5522], ["C", 0.1687, 0.1675, 0.5508], ["C", 0.3389, 0.5012, 0.5504], ["C", 0.4966, 0.826, 0.5538], ["C", 0.505, 0.3376, 0.5502], ["C", 0.6675, 0.671, 0.5504], ["C", 0.8352, 0.0073, 0.5522], ["C", 0.6645, 0.1627, 0.5538], ["C", 0.8345, 0.4987, 0.5511], ["C", 0.9984, 0.8375, 0.5511], ["C", 0.0025, 0.3387, 0.553], ["Si", 0.1685, 0.6679, 0.5135], ["Si", 0.3334, 0.0001, 0.5133], ["Si", 0.1669, 0.1664, 0.5119], ["Si", 0.3346, 0.501, 0.512], ["Si", 0.4989, 0.8321, 0.5142], ["Si", 0.5005, 0.3332, 0.5121], ["Si", 0.6656, 0.6679, 0.5114], ["Si", 0.8328, 0.002, 0.5134], ["Si", 0.6656, 0.1642, 0.5141], ["Si", 0.8337, 0.4985, 0.5116], ["Si", 0.001, 0.8355, 0.5117], ["Si", 0.9999, 0.3339, 0.5129], ["C", 0.1667, 0.5, 0.4997], ["C", 0.3333, 0.8333, 0.4997], ["C", 0.1667, 1.0, 0.4997], ["C", 0.3333, 0.3333, 0.4997], ["C", 0.5, 0.6667, 0.4997], ["C", 0.5, 0.1667, 0.4997], ["C", 0.6667, 0.5, 0.4997], ["C", 0.8333, 0.8333, 0.4997], ["C", 0.6667, 1.0, 0.4997], ["C", 0.8333, 0.3333, 0.4997], ["C", 0.0, 0.6667, 0.4997], ["C", 0.0, 0.1667, 0.4997], ["Si", 0.1667, 0.5, 0.4607], ["Si", 0.3333, 0.8333, 0.4607], ["Si", 0.1667, 1.0, 0.4607], ["Si", 0.3333, 0.3333, 0.4607], ["Si", 0.5, 0.6667, 0.4607], ["Si", 0.5, 0.1667, 0.4607], ["Si", 0.6667, 0.5, 0.4607], ["Si", 0.8333, 0.8333, 0.4607], ["Si", 0.6667, 1.0, 0.4607], ["Si", 0.8333, 0.3333, 0.4607], ["Si", 0.0, 0.6667, 0.4607], ["Si", 0.0, 0.1667, 0.4607], ["C", 0.1667, 0.6667, 0.4477], ["C", 0.3333, 0.0, 0.4477], ["C", 0.1667, 0.1667, 0.4477], ["C", 0.3333, 0.5, 0.4477], ["C", 0.5, 0.8333, 0.4477], ["C", 0.5, 0.3333, 0.4477], ["C", 0.6667, 0.6667, 0.4477], ["C", 0.8333, 0.0, 0.4477], ["C", 0.6667, 0.1667, 0.4477], ["C", 0.8333, 0.5, 0.4477], ["C", 0.0, 0.8333, 0.4477], ["C", 0.0, 0.3333, 0.4477], ["Si", 0.1667, 0.6667, 0.4088], ["Si", 0.3333, 0.0, 0.4088], ["Si", 0.1667, 0.1667, 0.4088], ["Si", 0.3333, 0.5, 0.4088], ["Si", 0.5, 0.8333, 0.4088], ["Si", 0.5, 0.3333, 0.4088], ["Si", 0.6667, 0.6667, 0.4088], ["Si", 0.8333, 0.0, 0.4088], ["Si", 0.6667, 0.1667, 0.4088], ["Si", 0.8333, 0.5, 0.4088], ["Si", 0.0, 0.8333, 0.4088], ["Si", 0.0, 0.3333, 0.4088], ["C", 1.0, 0.5, 0.396], ["C", 0.1667, 0.8333, 0.396], ["C", 0.0, 0.0, 0.396], ["C", 0.1667, 0.3333, 0.396], ["C", 0.3333, 0.6667, 0.396], ["C", 0.3333, 0.1667, 0.396], ["C", 0.5, 0.5, 0.396], ["C", 0.6667, 0.8333, 0.396], ["C", 0.5, 1.0, 0.396], ["C", 0.6667, 0.3333, 0.396], ["C", 0.8333, 0.6667, 0.396], ["C", 0.8333, 0.1667, 0.396], ["Si", 1.0, 0.5, 0.357], ["Si", 0.1667, 0.8333, 0.357], ["Si", 0.0, 0.0, 0.357], ["Si", 0.1667, 0.3333, 0.357], ["Si", 0.3333, 0.6667, 0.357], ["Si", 0.3333, 0.1667, 0.357], ["Si", 0.5, 0.5, 0.357], ["Si", 0.6667, 0.8333, 0.357], ["Si", 0.5, 1.0, 0.357], ["Si", 0.6667, 0.3333, 0.357], ["Si", 0.8333, 0.6667, 0.357], ["Si", 0.8333, 0.1667, 0.357], ["C", 0.1667, 0.6667, 0.344], ["C", 0.3333, 0.0, 0.344], ["C", 0.1667, 0.1667, 0.344], ["C", 0.3333, 0.5, 0.344], ["C", 0.5, 0.8333, 0.344], ["C", 0.5, 0.3333, 0.344], ["C", 0.6667, 0.6667, 0.344], ["C", 0.8333, 0.0, 0.344], ["C", 0.6667, 0.1667, 0.344], ["C", 0.8333, 0.5, 0.344], ["C", 0.0, 0.8333, 0.344], ["C", 0.0, 0.3333, 0.344], ["H", 0.1667, 0.6667, 0.322], ["H", 0.3333, 0.0, 0.322], ["H", 0.1667, 0.1667, 0.322], ["H", 0.3333, 0.5, 0.322], ["H", 0.5, 0.8333, 0.322], ["H", 0.5, 0.3333, 0.322], ["H", 0.6667, 0.6667, 0.322], ["H", 0.8333, 0.0, 0.322], ["H", 0.6667, 0.1667, 0.322], ["H", 0.8333, 0.5, 0.322], ["H", 0.0, 0.8333, 0.322], ["H", 0.0, 0.3333, 0.322], ["Si", 0.9881, 0.5069, 0.9944], ["Si", 0.1718, 0.8376, 0.9996], ["Si", 0.9959, 0.9962, 0.9973], ["Si", 0.169, 0.3354, 0.9979], ["Si", 0.3288, 0.6656, 0.9979], ["Si", 0.3311, 0.168, 0.0082], ["Si", 0.4997, 0.4967, 0.0005], ["Si", 0.6675, 0.8403, 0.9992], ["Si", 0.5041, 0.0019, 0.0087], ["Si", 0.6508, 0.3167, 0.0011], ["Si", 0.8256, 0.6685, 0.9993], ["Si", 0.8376, 0.1707, 0.9957], ["C", 0.1635, 0.6671, 0.0113], ["C", 0.3361, 0.003, 0.0145], ["C", 0.1617, 0.1637, 0.0122], ["C", 0.3336, 0.5013, 0.0121], ["C", 0.4965, 0.8312, 0.013], ["C", 0.4962, 0.3319, 0.0155], ["C", 0.662, 0.6698, 0.0129], ["C", 0.8353, 0.0029, 0.012], ["C", 0.6712, 0.1654, 0.0142], ["C", 0.8197, 0.495, 0.0115], ["C", 0.0002, 0.8329, 0.0116], ["C", 0.0014, 0.3397, 0.0101], ["Si", 0.1647, 0.665, 0.0507], ["Si", 0.3332, 0.9998, 0.0539], ["Si", 0.1645, 0.1663, 0.0522], ["Si", 0.3326, 0.5007, 0.0512], ["Si", 0.4996, 0.8319, 0.0526], ["Si", 0.5003, 0.3343, 0.0536], ["Si", 0.6663, 0.6677, 0.0516], ["Si", 0.8344, 0.0008, 0.0509], ["Si", 0.6695, 0.1675, 0.0529], ["Si", 0.8316, 0.4993, 0.0508], ["Si", 0.9991, 0.8324, 0.0511], ["Si", 0.0004, 0.3354, 0.0499], ["C", 0.1667, 0.5, 0.0647], ["C", 0.3333, 0.8333, 0.0647], ["C", 0.1667, 1.0, 0.0647], ["C", 0.3333, 0.3333, 0.0647], ["C", 0.5, 0.6667, 0.0647], ["C", 0.5, 0.1667, 0.0647], ["C", 0.6667, 0.5, 0.0647], ["C", 0.8333, 0.8333, 0.0647], ["C", 0.6667, 1.0, 0.0647], ["C", 0.8333, 0.3333, 0.0647], ["C", 0.0, 0.6667, 0.0647], ["C", 0.0, 0.1667, 0.0647], ["Si", 0.1667, 0.5, 0.1037], ["Si", 0.3333, 0.8333, 0.1037], ["Si", 0.1667, 1.0, 0.1037], ["Si", 0.3333, 0.3333, 0.1037], ["Si", 0.5, 0.6667, 0.1037], ["Si", 0.5, 0.1667, 0.1037], ["Si", 0.6667, 0.5, 0.1037], ["Si", 0.8333, 0.8333, 0.1037], ["Si", 0.6667, 1.0, 0.1037], ["Si", 0.8333, 0.3333, 0.1037], ["Si", 0.0, 0.6667, 0.1037], ["Si", 0.0, 0.1667, 0.1037], ["C", 0.1667, 0.6667, 0.1167], ["C", 0.3333, 0.0, 0.1167], ["C", 0.1667, 0.1667, 0.1167], ["C", 0.3333, 0.5, 0.1167], ["C", 0.5, 0.8333, 0.1167], ["C", 0.5, 0.3333, 0.1167], ["C", 0.6667, 0.6667, 0.1167], ["C", 0.8333, 0.0, 0.1167], ["C", 0.6667, 0.1667, 0.1167], ["C", 0.8333, 0.5, 0.1167], ["C", 0.0, 0.8333, 0.1167], ["C", 0.0, 0.3333, 0.1167], ["Si", 0.1667, 0.6667, 0.1556], ["Si", 0.3333, 0.0, 0.1556], ["Si", 0.1667, 0.1667, 0.1556], ["Si", 0.3333, 0.5, 0.1556], ["Si", 0.5, 0.8333, 0.1556], ["Si", 0.5, 0.3333, 0.1556], ["Si", 0.6667, 0.6667, 0.1556], ["Si", 0.8333, 0.0, 0.1556], ["Si", 0.6667, 0.1667, 0.1556], ["Si", 0.8333, 0.5, 0.1556], ["Si", 0.0, 0.8333, 0.1556], ["Si", 0.0, 0.3333, 0.1556], ["C", 1.0, 0.5, 0.1684], ["C", 0.1667, 0.8333, 0.1684], ["C", 0.0, 0.0, 0.1684], ["C", 0.1667, 0.3333, 0.1684], ["C", 0.3333, 0.6667, 0.1684], ["C", 0.3333, 0.1667, 0.1684], ["C", 0.5, 0.5, 0.1684], ["C", 0.6667, 0.8333, 0.1684], ["C", 0.5, 1.0, 0.1684], ["C", 0.6667, 0.3333, 0.1684], ["C", 0.8333, 0.6667, 0.1684], ["C", 0.8333, 0.1667, 0.1684], ["Si", 1.0, 0.5, 0.2074], ["Si", 0.1667, 0.8333, 0.2074], ["Si", 0.0, 0.0, 0.2074], ["Si", 0.1667, 0.3333, 0.2074], ["Si", 0.3333, 0.6667, 0.2074], ["Si", 0.3333, 0.1667, 0.2074], ["Si", 0.5, 0.5, 0.2074], ["Si", 0.6667, 0.8333, 0.2074], ["Si", 0.5, 1.0, 0.2074], ["Si", 0.6667, 0.3333, 0.2074], ["Si", 0.8333, 0.6667, 0.2074], ["Si", 0.8333, 0.1667, 0.2074], ["C", 0.1667, 0.6667, 0.2204], ["C", 0.3333, 0.0, 0.2204], ["C", 0.1667, 0.1667, 0.2204], ["C", 0.3333, 0.5, 0.2204], ["C", 0.5, 0.8333, 0.2204], ["C", 0.5, 0.3333, 0.2204], ["C", 0.6667, 0.6667, 0.2204], ["C", 0.8333, 0.0, 0.2204], ["C", 0.6667, 0.1667, 0.2204], ["C", 0.8333, 0.5, 0.2204], ["C", 0.0, 0.8333, 0.2204], ["C", 0.0, 0.3333, 0.2204], ["H", 0.1667, 0.6667, 0.2425], ["H", 0.3333, 0.0, 0.2425], ["H", 0.1667, 0.1667, 0.2425], ["H", 0.3333, 0.5, 0.2425], ["H", 0.5, 0.8333, 0.2425], ["H", 0.5, 0.3333, 0.2425], ["H", 0.6667, 0.6667, 0.2425], ["H", 0.8333, 0.0, 0.2425], ["H", 0.6667, 0.1667, 0.2425], ["H", 0.8333, 0.5, 0.2425], ["H", 0.0, 0.8333, 0.2425], ["H", 0.0, 0.3333, 0.2425], ["Sr", 0.8879, 0.0633, 0.648], ["Sr", 0.3494, 0.3118, 0.9304], ["O", 0.8105, 0.2871, 0.829], ["Sr", 0.8692, 0.7635, 0.6136], ["O", 0.5863, 0.2033, 0.7612], ["O", 0.0302, 0.4114, 0.6574], ["O", 0.0598, 0.8679, 0.7165], ["O", 0.2165, 0.8822, 0.9677], ["O", 0.8935, 0.3645, 0.7307], ["O", 0.3189, 0.5847, 0.8401], ["Sr", 0.1111, 0.3564, 0.8689], ["Lu", 0.0938, 0.377, 0.6164], ["O", 0.3304, 0.1878, 0.8014], ["N", 0.2896, 0.5896, 0.6023], ["Sr", 0.8121, 0.083, 0.8085], ["O", 0.6541, 0.8102, 0.902], ["Lu", 0.4978, 0.0956, 0.6836], ["Lu", 0.2332, 0.446, 0.6794], ["O", 0.67, 0.3439, 0.5978], ["O", 0.82, 0.0968, 0.7573], ["O", 0.6241, 0.9706, 0.6592], ["O", 0.1699, 0.315, 0.7141], ["Lu", 0.5596, 0.4578, 0.6938], ["O", 0.9962, 0.5104, 0.5991], ["Sr", 0.5222, 0.6876, 0.6309], ["Sr", 0.3614, 0.2134, 0.7498], ["N", 0.551, 0.4666, 0.7378], ["O", 0.7006, 0.7915, 0.8397], ["O", 0.4778, 0.5889, 0.7892], ["Lu", 0.2186, 0.8095, 0.7027], ["N", 0.7829, 0.5386, 0.7839], ["O", 0.8571, 0.8539, 0.7848], ["Lu", 0.11, 0.023, 0.8048], ["O", 0.2932, 0.4726, 0.9062], ["O", 0.5998, 0.2677, 0.9693], ["Sr", 0.1564, 0.1011, 0.6912], ["O", 0.9797, 0.9064, 0.6529], ["N", 0.6376, 0.4661, 0.9104], ["Lu", 0.8943, 0.7556, 0.6855], ["O", 0.2586, 0.8331, 0.9014], ["Lu", 0.7298, 0.4644, 0.9491], ["O", 0.1369, 0.4443, 0.7767], ["Sr", 0.2067, 0.0408, 0.6282], ["O", 0.0336, 0.5369, 0.871], ["Sr", 0.7776, 0.3744, 0.8731], ["Sr", 0.5985, 0.2973, 0.8096], ["Lu", 0.5242, 0.3646, 0.6247], ["O", 0.7872, 0.5255, 0.7025], ["O", 0.4135, 0.2257, 0.6994], ["Sr", 0.0547, 0.3895, 0.9363], ["O", 0.661, 0.8553, 0.9659], ["O", 0.0913, 0.1179, 0.7621], ["Lu", 0.6975, 0.6397, 0.8824], ["O", 0.835, 0.9246, 0.6991], ["O", 0.8061, 0.6766, 0.966], ["Lu", 0.0252, 0.287, 0.7474], ["O", 0.0109, 0.0151, 0.5982], ["O", 0.1249, 0.826, 0.5982], ["N", 0.4509, 0.9592, 0.6018], ["O", 0.687, 0.5732, 0.6466], ["Lu", 0.5872, 0.0037, 0.7555], ["Lu", 0.5061, 0.739, 0.8185], ["Lu", 0.6562, 0.6393, 0.7655], ["O", 0.9587, 0.1626, 0.9034], ["Sr", 0.8971, 0.975, 0.8697], ["O", 0.2942, 0.9505, 0.6681], ["O", 0.9951, 0.9916, 0.9635], ["Sr", 0.3577, 0.5908, 0.7412], ["O", 0.5496, 0.9253, 0.7967], ["Lu", 0.6336, 0.1078, 0.6236], ["O", 0.1921, 0.3283, 0.9653], ["Lu", 0.0877, 0.7562, 0.8702], ["Lu", 0.7331, 0.4134, 0.7458], ["N", 0.0529, 0.8193, 0.8291], ["O", 0.181, 0.592, 0.7069], ["Lu", 0.9639, 0.4815, 0.6943], ["N", 0.8576, 0.192, 0.6044], ["Sr", 0.5251, 0.6484, 0.9393], ["O", 0.5262, 0.5204, 0.5965], ["O", 0.7173, 0.525, 0.8474], ["Lu", 0.5972, 0.838, 0.6973], ["Lu", 0.8273, 0.7002, 0.8179], ["O", 0.3438, 0.6816, 0.9646], ["O", 0.0349, 0.6779, 0.6702], ["Lu", 0.8886, 0.9475, 0.7448], ["Sr", 0.3714, 0.6958, 0.8842], ["O", 0.9243, 0.7794, 0.8907], ["O", 0.1857, 0.2765, 0.648], ["N", 0.8311, 0.173, 0.9614], ["Sr", 0.2429, 0.7601, 0.6305], ["O", 0.3546, 0.212, 0.5967], ["N", 0.9641, 0.5278, 0.9605], ["O", 0.5105, 0.4685, 0.968], ["N", 0.6017, 0.2511, 0.6513], ["Sr", 0.4133, 0.9114, 0.9425], ["Sr", 0.8419, 0.4598, 0.6375], ["Sr", 0.0229, 0.7838, 0.9376], ["O", 0.6347, 0.8026, 0.7416], ["O", 0.05, 0.1467, 0.8314], ["O", 0.6972, 0.8386, 0.5988], ["Sr", 0.0031, 0.5205, 0.8084], ["Lu", 0.8405, 0.0163, 0.9383], ["N", 0.4554, 0.9192, 0.7169], ["Sr", 0.2697, 0.3782, 0.8077], ["N", 0.4643, 0.6045, 0.6839]]}, "structure_after_r2scan": {"lattice_angstrom": [[9.228, 5.328, 0.0], [-9.228, 5.328, 0.0], [0.0, 0.0, 48.552]], "sites_fractional": [["Si", 0.0043, 0.5066, 0.5663], ["Si", 0.1634, 0.8328, 0.5653], ["Si", 0.0004, 0.0074, 0.5655], ["Si", 0.1756, 0.3413, 0.5585], ["Si", 0.3261, 0.649, 0.5682], ["Si", 0.34, 0.1743, 0.5642], ["Si", 0.5067, 0.501, 0.5637], ["Si", 0.6721, 0.8384, 0.5662], ["Si", 0.4838, 0.9831, 0.5682], ["Si", 0.6649, 0.3301, 0.5644], ["Si", 0.8334, 0.6656, 0.5535], ["Si", 0.8348, 0.1682, 0.5695], ["C", 0.169, 0.6684, 0.5525], ["C", 0.3292, 0.0005, 0.5522], ["C", 0.169, 0.1694, 0.5515], ["C", 0.3423, 0.5016, 0.5496], ["C", 0.4972, 0.8243, 0.5537], ["C", 0.5047, 0.3358, 0.5502], ["C", 0.6686, 0.6702, 0.5505], ["C", 0.835, 0.0051, 0.5524], ["C", 0.6639, 0.1612, 0.554], ["C", 0.835, 0.498, 0.5513], ["C", 0.9993, 0.8366, 0.5509], ["C", 0.0022, 0.3371, 0.5533], ["Si", 0.1685, 0.6676, 0.5135], ["Si", 0.3335, 0.9999, 0.5134], ["Si", 0.1668, 0.1671, 0.5122], ["Si", 0.3356, 0.5009, 0.5116], ["Si", 0.4991, 0.8317, 0.5143], ["Si", 0.5004, 0.3328, 0.5123], ["Si", 0.6657, 0.6677, 0.5115], ["Si", 0.8327, 0.0015, 0.5136], ["Si", 0.6649, 0.1635, 0.5144], ["Si", 0.8338, 0.4985, 0.5117], ["Si", 0.0007, 0.8352, 0.5117], ["Si", 1.0, 0.3335, 0.513], ["C", 0.1667, 0.5, 0.4997], ["C", 0.3333, 0.8333, 0.4997], ["C", 0.1667, 1.0, 0.4997], ["C", 0.3333, 0.3333, 0.4997], ["C", 0.5, 0.6667, 0.4997], ["C", 0.5, 0.1667, 0.4997], ["C", 0.6667, 0.5, 0.4997], ["C", 0.8333, 0.8333, 0.4997], ["C", 0.6667, 1.0, 0.4997], ["C", 0.8333, 0.3333, 0.4997], ["C", 0.0, 0.6667, 0.4997], ["C", 0.0, 0.1667, 0.4997], ["Si", 0.1667, 0.5, 0.4607], ["Si", 0.3333, 0.8333, 0.4607], ["Si", 0.1667, 1.0, 0.4607], ["Si", 0.3333, 0.3333, 0.4607], ["Si", 0.5, 0.6667, 0.4607], ["Si", 0.5, 0.1667, 0.4607], ["Si", 0.6667, 0.5, 0.4607], ["Si", 0.8333, 0.8333, 0.4607], ["Si", 0.6667, 1.0, 0.4607], ["Si", 0.8333, 0.3333, 0.4607], ["Si", 0.0, 0.6667, 0.4607], ["Si", 0.0, 0.1667, 0.4607], ["C", 0.1667, 0.6667, 0.4477], ["C", 0.3333, 0.0, 0.4477], ["C", 0.1667, 0.1667, 0.4477], ["C", 0.3333, 0.5, 0.4477], ["C", 0.5, 0.8333, 0.4477], ["C", 0.5, 0.3333, 0.4477], ["C", 0.6667, 0.6667, 0.4477], ["C", 0.8333, 0.0, 0.4477], ["C", 0.6667, 0.1667, 0.4477], ["C", 0.8333, 0.5, 0.4477], ["C", 0.0, 0.8333, 0.4477], ["C", 0.0, 0.3333, 0.4477], ["Si", 0.1667, 0.6667, 0.4088], ["Si", 0.3333, 0.0, 0.4088], ["Si", 0.1667, 0.1667, 0.4088], ["Si", 0.3333, 0.5, 0.4088], ["Si", 0.5, 0.8333, 0.4088], ["Si", 0.5, 0.3333, 0.4088], ["Si", 0.6667, 0.6667, 0.4088], ["Si", 0.8333, 0.0, 0.4088], ["Si", 0.6667, 0.1667, 0.4088], ["Si", 0.8333, 0.5, 0.4088], ["Si", 0.0, 0.8333, 0.4088], ["Si", 0.0, 0.3333, 0.4088], ["C", 1.0, 0.5, 0.396], ["C", 0.1667, 0.8333, 0.396], ["C", 0.0, 0.0, 0.396], ["C", 0.1667, 0.3333, 0.396], ["C", 0.3333, 0.6667, 0.396], ["C", 0.3333, 0.1667, 0.396], ["C", 0.5, 0.5, 0.396], ["C", 0.6667, 0.8333, 0.396], ["C", 0.5, 1.0, 0.396], ["C", 0.6667, 0.3333, 0.396], ["C", 0.8333, 0.6667, 0.396], ["C", 0.8333, 0.1667, 0.396], ["Si", 1.0, 0.5, 0.357], ["Si", 0.1667, 0.8333, 0.357], ["Si", 0.0, 0.0, 0.357], ["Si", 0.1667, 0.3333, 0.357], ["Si", 0.3333, 0.6667, 0.357], ["Si", 0.3333, 0.1667, 0.357], ["Si", 0.5, 0.5, 0.357], ["Si", 0.6667, 0.8333, 0.357], ["Si", 0.5, 1.0, 0.357], ["Si", 0.6667, 0.3333, 0.357], ["Si", 0.8333, 0.6667, 0.357], ["Si", 0.8333, 0.1667, 0.357], ["C", 0.1667, 0.6667, 0.344], ["C", 0.3333, 0.0, 0.344], ["C", 0.1667, 0.1667, 0.344], ["C", 0.3333, 0.5, 0.344], ["C", 0.5, 0.8333, 0.344], ["C", 0.5, 0.3333, 0.344], ["C", 0.6667, 0.6667, 0.344], ["C", 0.8333, 0.0, 0.344], ["C", 0.6667, 0.1667, 0.344], ["C", 0.8333, 0.5, 0.344], ["C", 0.0, 0.8333, 0.344], ["C", 0.0, 0.3333, 0.344], ["H", 0.1667, 0.6667, 0.322], ["H", 0.3333, 0.0, 0.322], ["H", 0.1667, 0.1667, 0.322], ["H", 0.3333, 0.5, 0.322], ["H", 0.5, 0.8333, 0.322], ["H", 0.5, 0.3333, 0.322], ["H", 0.6667, 0.6667, 0.322], ["H", 0.8333, 0.0, 0.322], ["H", 0.6667, 0.1667, 0.322], ["H", 0.8333, 0.5, 0.322], ["H", 0.0, 0.8333, 0.322], ["H", 0.0, 0.3333, 0.322], ["Si", 0.9887, 0.5052, 0.9943], ["Si", 0.1716, 0.8365, 0.9994], ["Si", 0.9977, 0.9955, 0.9978], ["Si", 0.1686, 0.3349, 0.9977], ["Si", 0.3281, 0.6642, 0.9977], ["Si", 0.332, 0.1679, 0.0084], ["Si", 0.4995, 0.4954, 0.0004], ["Si", 0.6669, 0.8377, 0.9988], ["Si", 0.5042, 0.0019, 0.0089], ["Si", 0.6503, 0.3149, 0.0014], ["Si", 0.8253, 0.6664, 0.9989], ["Si", 0.8378, 0.1706, 0.9964], ["C", 0.1637, 0.6663, 0.0113], ["C", 0.3354, 0.0019, 0.0147], ["C", 0.1627, 0.1637, 0.0122], ["C", 0.3337, 0.5005, 0.0119], ["C", 0.4967, 0.8311, 0.0126], ["C", 0.4966, 0.3315, 0.0157], ["C", 0.6623, 0.6686, 0.0128], ["C", 0.8348, 0.0011, 0.0118], ["C", 0.6713, 0.1646, 0.0146], ["C", 0.8205, 0.4939, 0.0114], ["C", 0.0001, 0.8312, 0.0116], ["C", 0.0018, 0.3388, 0.0104], ["Si", 0.1645, 0.6646, 0.0505], ["Si", 0.333, 0.9996, 0.0539], ["Si", 0.1648, 0.1664, 0.0522], ["Si", 0.3325, 0.5005, 0.051], ["Si", 0.4997, 0.8321, 0.0524], ["Si", 0.5001, 0.3343, 0.0536], ["Si", 0.6662, 0.6676, 0.0514], ["Si", 0.8342, 0.0001, 0.0508], ["Si", 0.6695, 0.1672, 0.053], ["Si", 0.8313, 0.4988, 0.0507], ["Si", 0.9988, 0.8316, 0.0509], ["Si", 0.0008, 0.3354, 0.0499], ["C", 0.1667, 0.5, 0.0647], ["C", 0.3333, 0.8333, 0.0647], ["C", 0.1667, 1.0, 0.0647], ["C", 0.3333, 0.3333, 0.0647], ["C", 0.5, 0.6667, 0.0647], ["C", 0.5, 0.1667, 0.0647], ["C", 0.6667, 0.5, 0.0647], ["C", 0.8333, 0.8333, 0.0647], ["C", 0.6667, 1.0, 0.0647], ["C", 0.8333, 0.3333, 0.0647], ["C", 0.0, 0.6667, 0.0647], ["C", 0.0, 0.1667, 0.0647], ["Si", 0.1667, 0.5, 0.1037], ["Si", 0.3333, 0.8333, 0.1037], ["Si", 0.1667, 1.0, 0.1037], ["Si", 0.3333, 0.3333, 0.1037], ["Si", 0.5, 0.6667, 0.1037], ["Si", 0.5, 0.1667, 0.1037], ["Si", 0.6667, 0.5, 0.1037], ["Si", 0.8333, 0.8333, 0.1037], ["Si", 0.6667, 1.0, 0.1037], ["Si", 0.8333, 0.3333, 0.1037], ["Si", 0.0, 0.6667, 0.1037], ["Si", 0.0, 0.1667, 0.1037], ["C", 0.1667, 0.6667, 0.1167], ["C", 0.3333, 0.0, 0.1167], ["C", 0.1667, 0.1667, 0.1167], ["C", 0.3333, 0.5, 0.1167], ["C", 0.5, 0.8333, 0.1167], ["C", 0.5, 0.3333, 0.1167], ["C", 0.6667, 0.6667, 0.1167], ["C", 0.8333, 0.0, 0.1167], ["C", 0.6667, 0.1667, 0.1167], ["C", 0.8333, 0.5, 0.1167], ["C", 0.0, 0.8333, 0.1167], ["C", 0.0, 0.3333, 0.1167], ["Si", 0.1667, 0.6667, 0.1556], ["Si", 0.3333, 0.0, 0.1556], ["Si", 0.1667, 0.1667, 0.1556], ["Si", 0.3333, 0.5, 0.1556], ["Si", 0.5, 0.8333, 0.1556], ["Si", 0.5, 0.3333, 0.1556], ["Si", 0.6667, 0.6667, 0.1556], ["Si", 0.8333, 0.0, 0.1556], ["Si", 0.6667, 0.1667, 0.1556], ["Si", 0.8333, 0.5, 0.1556], ["Si", 0.0, 0.8333, 0.1556], ["Si", 0.0, 0.3333, 0.1556], ["C", 1.0, 0.5, 0.1684], ["C", 0.1667, 0.8333, 0.1684], ["C", 0.0, 0.0, 0.1684], ["C", 0.1667, 0.3333, 0.1684], ["C", 0.3333, 0.6667, 0.1684], ["C", 0.3333, 0.1667, 0.1684], ["C", 0.5, 0.5, 0.1684], ["C", 0.6667, 0.8333, 0.1684], ["C", 0.5, 1.0, 0.1684], ["C", 0.6667, 0.3333, 0.1684], ["C", 0.8333, 0.6667, 0.1684], ["C", 0.8333, 0.1667, 0.1684], ["Si", 1.0, 0.5, 0.2074], ["Si", 0.1667, 0.8333, 0.2074], ["Si", 0.0, 0.0, 0.2074], ["Si", 0.1667, 0.3333, 0.2074], ["Si", 0.3333, 0.6667, 0.2074], ["Si", 0.3333, 0.1667, 0.2074], ["Si", 0.5, 0.5, 0.2074], ["Si", 0.6667, 0.8333, 0.2074], ["Si", 0.5, 1.0, 0.2074], ["Si", 0.6667, 0.3333, 0.2074], ["Si", 0.8333, 0.6667, 0.2074], ["Si", 0.8333, 0.1667, 0.2074], ["C", 0.1667, 0.6667, 0.2204], ["C", 0.3333, 0.0, 0.2204], ["C", 0.1667, 0.1667, 0.2204], ["C", 0.3333, 0.5, 0.2204], ["C", 0.5, 0.8333, 0.2204], ["C", 0.5, 0.3333, 0.2204], ["C", 0.6667, 0.6667, 0.2204], ["C", 0.8333, 0.0, 0.2204], ["C", 0.6667, 0.1667, 0.2204], ["C", 0.8333, 0.5, 0.2204], ["C", 0.0, 0.8333, 0.2204], ["C", 0.0, 0.3333, 0.2204], ["H", 0.1667, 0.6667, 0.2425], ["H", 0.3333, 0.0, 0.2425], ["H", 0.1667, 0.1667, 0.2425], ["H", 0.3333, 0.5, 0.2425], ["H", 0.5, 0.8333, 0.2425], ["H", 0.5, 0.3333, 0.2425], ["H", 0.6667, 0.6667, 0.2425], ["H", 0.8333, 0.0, 0.2425], ["H", 0.6667, 0.1667, 0.2425], ["H", 0.8333, 0.5, 0.2425], ["H", 0.0, 0.8333, 0.2425], ["H", 0.0, 0.3333, 0.2425], ["Sr", 0.8834, 0.0397, 0.6475], ["Sr", 0.3453, 0.2948, 0.9312], ["O", 0.8284, 0.2556, 0.8318], ["Sr", 0.8688, 0.7517, 0.6124], ["O", 0.5818, 0.1619, 0.763], ["O", 0.018, 0.3826, 0.6573], ["O", 0.0479, 0.8372, 0.7169], ["O", 0.2179, 0.8838, 0.9675], ["O", 0.8796, 0.3205, 0.7297], ["O", 0.2953, 0.5403, 0.8387], ["Sr", 0.0882, 0.3136, 0.8668], ["Lu", 0.0832, 0.3542, 0.6173], ["O", 0.3241, 0.1439, 0.803], ["N", 0.2796, 0.564, 0.6005], ["Sr", 0.8128, 0.0441, 0.8075], ["O", 0.6154, 0.7647, 0.8967], ["Lu", 0.4891, 0.0636, 0.684], ["Lu", 0.2239, 0.418, 0.6796], ["O", 0.6703, 0.344, 0.5977], ["O", 0.8142, 0.055, 0.757], ["O", 0.6171, 0.9447, 0.6591], ["O", 0.1617, 0.2819, 0.7133], ["Lu", 0.5448, 0.4176, 0.6957], ["O", 0.9968, 0.5074, 0.5997], ["Sr", 0.5169, 0.6748, 0.6309], ["Sr", 0.3526, 0.1618, 0.751], ["N", 0.5357, 0.4202, 0.7393], ["O", 0.6874, 0.7424, 0.8388], ["O", 0.4647, 0.5512, 0.789], ["Lu", 0.207, 0.7784, 0.7028], ["N", 0.774, 0.4933, 0.7844], ["O", 0.8533, 0.8122, 0.7845], ["Lu", 0.103, 0.9782, 0.806], ["O", 0.2796, 0.4407, 0.9059], ["O", 0.5947, 0.2601, 0.9699], ["Sr", 0.1459, 0.0669, 0.6912], ["O", 0.9807, 0.886, 0.6521], ["N", 0.6183, 0.4302, 0.9106], ["Lu", 0.8784, 0.7212, 0.6829], ["O", 0.2451, 0.8169, 0.9014], ["Lu", 0.7212, 0.4553, 0.9489], ["O", 0.128, 0.4049, 0.7757], ["Sr", 0.2119, 0.0313, 0.6283], ["O", 0.0293, 0.5071, 0.8785], ["Sr", 0.7735, 0.3382, 0.8751], ["Sr", 0.5958, 0.2546, 0.8106], ["Lu", 0.5232, 0.3565, 0.6251], ["O", 0.7768, 0.4952, 0.7029], ["O", 0.3998, 0.186, 0.7008], ["Sr", 0.0521, 0.388, 0.9342], ["O", 0.6591, 0.8491, 0.9654], ["O", 0.0851, 0.0825, 0.7633], ["Lu", 0.6757, 0.5982, 0.8807], ["O", 0.8263, 0.8926, 0.6981], ["O", 0.8046, 0.6723, 0.9656], ["Lu", 0.0155, 0.2472, 0.7465], ["O", 0.0116, 0.0106, 0.5984], ["O", 0.1237, 0.8205, 0.5978], ["N", 0.4439, 0.9461, 0.6018], ["O", 0.7025, 0.5711, 0.6466], ["Lu", 0.5828, 0.9642, 0.7556], ["Lu", 0.4927, 0.6978, 0.8186], ["Lu", 0.6456, 0.599, 0.7659], ["O", 0.934, 0.1358, 0.9031], ["Sr", 0.8597, 0.9345, 0.8712], ["O", 0.2859, 0.9211, 0.6679], ["O", 0.0006, 0.9918, 0.9641], ["Sr", 0.3479, 0.5539, 0.7413], ["O", 0.547, 0.8888, 0.7973], ["Lu", 0.6263, 0.0853, 0.6247], ["O", 0.1885, 0.3268, 0.9651], ["Lu", 0.0664, 0.7204, 0.8716], ["Lu", 0.7214, 0.371, 0.7463], ["N", 0.0477, 0.7702, 0.8289], ["O", 0.1698, 0.5602, 0.7075], ["Lu", 0.952, 0.4503, 0.6947], ["N", 0.8526, 0.1839, 0.6046], ["Sr", 0.5168, 0.6388, 0.9384], ["O", 0.5292, 0.5164, 0.5965], ["O", 0.7133, 0.4828, 0.8482], ["Lu", 0.5894, 0.8047, 0.6977], ["Lu", 0.8213, 0.6569, 0.8178], ["O", 0.3426, 0.6797, 0.9645], ["O", 0.0276, 0.6494, 0.6702], ["Lu", 0.8876, 0.906, 0.7443], ["Sr", 0.3383, 0.6547, 0.8826], ["O", 0.9021, 0.7457, 0.8909], ["O", 0.1785, 0.2543, 0.647], ["N", 0.8325, 0.175, 0.9622], ["Sr", 0.2223, 0.7329, 0.63], ["O", 0.3543, 0.2074, 0.5969], ["N", 0.965, 0.5264, 0.9605], ["O", 0.5114, 0.4653, 0.968], ["N", 0.5874, 0.2295, 0.6514], ["Sr", 0.405, 0.9019, 0.9402], ["Sr", 0.8356, 0.437, 0.6373], ["Sr", 0.0197, 0.7699, 0.9376], ["O", 0.6288, 0.764, 0.7412], ["O", 0.0384, 0.0976, 0.8325], ["O", 0.694, 0.833, 0.5992], ["Sr", 0.0048, 0.4894, 0.8071], ["Lu", 0.844, 0.0171, 0.941], ["N", 0.4462, 0.8863, 0.7169], ["Sr", 0.259, 0.3335, 0.8061], ["N", 0.4562, 0.5711, 0.6839]]}, "definitions": "The barrier for holes is the channel's valence edge less the insulator's, and that for electrons is the insulator's conduction edge less the channel's. By our own rule, the glass's valence edge passes over one filled level for every 20 anions, which in oxides usually puts it 0.2 to 0.7 eV under the highest, and with nitrogen can put it further. Its conduction edge passes over up to as many empty levels that are spread over fewer than ten atoms.", "run_times": ["r²SCAN and HSE06 on the channel's crystal (8 atoms): 8 s on 16 vCPUs (Intel Xeon).", "melt, quench and vibrations of the glass with PET-MAD, 6 runs (98 atoms): 769 to 1,859 s each on 4 vCPUs (AMD EPYC, Intel Xeon).", "r²SCAN relaxation of the glass in the DFT code, 6 runs (98 atoms): 240 to 735 s each on 16 vCPUs (AMD EPYC).", "levels of the glass in the DFT code, once with HSE06 and twice with dielectric-dependent PBE0, 6 runs (98 atoms): 498 to 1,019 s each on 16 vCPUs (AMD EPYC, Intel Xeon).", "melt and quench of the insulator on the channel with PET-MAD, 10 runs (273 atoms): 699 to 1,386 s each on 16 vCPUs (AMD EPYC, Intel Xeon).", "r²SCAN relaxation of the stack in the DFT code, 10 runs (369 atoms): 348 to 1,067 s each on 16 vCPUs (AMD EPYC, Intel Xeon)."]}